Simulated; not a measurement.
{"formula": "Y4TiRh5", "space_group": "P4/mmm", "property": "relaxed structure and formation energy", "method": {"name": "r²SCAN", "program": "dft", "known_error": "On alloys and other crystals with few anions or none in our tests, it missed measured formation enthalpies by 0.05 eV per atom and volumes by 1.5% on average. Its competing phases and elements may have used any of our builds. Put on one zero, their energies agreed within 0.13 meV per atom in nine of ten, but about one magnetic run in fifty ended in another state."}, "notes": ["A learned potential took the relaxation's first steps, and DFT finished it. No distortion of lower symmetry was looked for, except any that an order of spins or orbitals brings, so the crystal may be unstable against one.", "The hull is built from a list of measured and predicted phases of these elements, in the same method. Most of those were relaxed by a learned potential and then loosely by DFT, which in a few left the potential's cell as it was.", "In our tests the cohesive energies of 22 transition metals missed by 0.4 eV per atom on average, and a compound carries its elements' errors in proportion.", "The states at the Fermi level are averaged over about 0.1 eV.", "A label such as Y1 counts that element's sites, in the structure's order.", "The formation energy is relative to hcp Y (ferromagnetic in r²SCAN, unlike the real metal; the moments lower that metal by about 40 meV per Y atom), ω-Ti (lower in r²SCAN than its usual form) and fcc Rh.", "Our list of phases has no other structure of this formula, so none was compared."], "values": {"formation_energy_eV_per_atom": -0.818, "energy_above_hull_meV_per_atom": 44, "cohesive_energy_eV_per_atom": 5.65, "band_gap_eV": 0.0, "states_at_fermi_level_per_eV_per_atom": 0.54, "unenhanced_sommerfeld_coefficient_mJ_per_K2_per_mol_of_atoms": 1.27, "density_g_per_cm3": 8.08, "volume_Å3_per_atom": 18.86, "magnetic_order": "none", "dimensions_of_bonding": 3, "is_polar": false, "nearest_neighbours_Å": {"Ti–Rh": 2.72, "Y–Rh": 2.91}, "neighbours": {"Y1": "8 Rh (4 at 2.91 and 4 at 3.03 Å), 5 Y (4 at 3.29 and 1 at 3.57 Å) and 1 Ti at 3.35 Å", "Y2": "8 Rh (4 at 2.93 and 4 at 2.95 Å) and 6 Y (4 at 3.29, 1 at 3.57 and 1 at 3.58 Å)", "Ti": "8 Rh at 2.72 Å, 4 Ti at 3.29 Å and 2 Y at 3.35 Å", "Rh1": "8 Y at 2.93 Å and 4 Rh at 3.29 Å", "Rh2": "4 Ti at 2.72 Å, 5 Rh (1 at 2.82 and 4 at 3.29 Å) and 4 Y at 3.03 Å", "Rh3": "8 Y (4 at 2.91 and 4 at 2.95 Å) and 4 Rh at 3.29 Å"}, "lowest_mixture_of_other_formulas": [{"formula": "YRh", "space_group": "Pm-3m", "share_of_atoms": 0.8, "formation_energy_eV_per_atom": -0.874, "structure_is_from": "the Materials Project"}, {"formula": "TiRh", "space_group": "Cmcm", "share_of_atoms": 0.2, "formation_energy_eV_per_atom": -0.814, "structure_is_by_analogy": true}], "energy_above_that_mixture_meV_per_atom": 44}, "structure": {"cell": {"a": 3.29, "c": 17.423}, "sites": [["Y", "2g", 0, 0, 0.1925], ["Y", "2g", 0, 0, 0.3974], ["Ti", "1a", 0, 0, 0], ["Rh", "1d", 0.5, 0.5, 0.5], ["Rh", "2h", 0.5, 0.5, 0.0809], ["Rh", "2h", 0.5, 0.5, 0.2932]], "relaxed_in": "r²SCAN", "before_relaxation": {"source": "a guess, made by putting other elements into a known structure and scaling its cell", "space_group": "P4/mmm", "cell": {"a": 3.323, "c": 17.256}, "sites": [["Y", "2g", 0, 0, 0.1958], ["Y", "2g", 0, 0, 0.3985], ["Ti", "1a", 0, 0, 0], ["Rh", "1d", 0.5, 0.5, 0.5], ["Rh", "2h", 0.5, 0.5, 0.0864], ["Rh", "2h", 0.5, 0.5, 0.2958]]}}, "notes_on_the_results": {"notes": ["No lower state came from starting with parallel or opposed spins."]}, "run_times": {"relaxation_and_ground_state": ["The learned potential PET-MAD, first guess at the structure, which DFT may not use (10 atoms): 18 s on 4 vCPUs (AMD EPYC).", "r²SCAN single point, 9 runs: from 9 s (10 atoms, 162 k-points, light settings) to 31 s (20 atoms, 81 k-points, spin-polarised, light settings) on 4 vCPUs (AMD EPYC), summing to 2.6 min.", "r²SCAN single point, 3 runs (20 atoms, spin-polarised, light settings): from 13 s to 18 s (both of those: 98 k-points) on 16 vCPUs (AMD EPYC), summing to 46 s.", "r²SCAN relaxation (10 atoms, 256 k-points, 5 steps): 10 s on 16 vCPUs (AMD EPYC).", "r²SCAN single point with band energies (10 atoms, 288 k-points, bands at 141 k-points): 11 s on 16 vCPUs (AMD EPYC).", "Together these used 29 vCPU-minutes."]}}